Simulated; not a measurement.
{"formula": "AgTaO3", "space_group": "R3c", "property": "the band gap in LAK, TASK, mTASK or HLE17, semilocal stand-ins for a hybrid", "method": {"name": "a meta-GGA made for gaps, starting from the crystal as relaxed in r²SCAN", "program": "VASP 6.6.1", "settings": {"functional": "LAK"}, "run_in": "LAK", "in_general": "Each meta-GGA is self-consistent on the ground state's structure and magnetic order, without spin–orbit coupling. In our tests against measured gaps, mean errors for s–p semiconductors and wide-gap insulators were: TASK +0.1 and −0.5 eV, mTASK +0.4 and +0.5, LAK −0.2 and −2.4, HLE17 −0.3 and −1.7, and r²SCAN −0.6 and −2.5. All were low for oxides with empty d shells, and TASK averaged −0.7 in oxides and fluorides. VASP gives the levels, and our own scripts find the band edges. Any check in GPAW calls Libxc through a wrapper of our own for LAK and HLE17, and makes some of its PAW files afresh."}, "values": {"band_gap_in_LAK_in_eV": 2.61, "excess_of_the_least_direct_gap_over_the_band_gap_in_LAK_in_eV": 0.09}, "structure": {"cell": {"a": 5.522, "c": 13.766}, "sites": [["Ag", "6a", 0, 0, 0], ["Ta", "6a", 0, 0, 0.2511], ["O", "18b", -0.0006, 0.4417, 0.4982]], "relaxed_in": "r²SCAN", "starting_structure": "a measured one from the Crystallography Open Database"}, "notes_on_the_results": {"notes": ["Band gap in LAK, by VASP, on the structure that r²SCAN gave: 2.61 eV, indirect, from a point near k = (0.53, 0, 0.11) to the zone-boundary point k = (0, 0.5, 1). The least direct gap is 2.70 eV, at the zone-boundary point k = (0, 0.5, 1). Here k is in the reciprocal axes of the conventional cell.", "Band gap in r²SCAN itself, by our DFT code in the ground state: 2.34 eV, indirect, from a point near k = (0.53, 0, 0.11) to the zone-boundary point k = (0, 0.5, 1)."]}, "run_times": {"this_calculation": ["VASP, LAK ground state and band-edge search (10 atoms, 4×4×4 k-mesh): 3.1 min on 16 vCPUs (AMD EPYC)."]}}